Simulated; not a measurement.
{"formula": "MgPt9In2", "space_group": "P4/mmm", "property": "optical response and colour of a metal", "method": {"name": "r²SCAN", "program": "dft", "known_error": "In our tests on 21 metals, its reflectance near 633 nm missed the measured one by 4 percentage points in the median, but by 19 to 28 in copper, TiN and AuAl₂, and in an earlier test by 38 in VN."}, "notes": ["The spectrum is that of independent particles, without local fields or spin–orbit coupling. The free electrons' damping isn't calculated, but taken as 0.1 eV. The transitions between bands are smeared by 0.1 eV, and their lifetimes, which would smooth peaks and dips, are left out.", "A reflectance is a flat surface's at normal incidence, and the colour is that of its mirror reflection in daylight. They and ε are means over polarisations. The film is free-standing and has that mean ε, and the sunlight is AM1.5G. The sphere is far smaller than the wavelength, and a value for a range is a mean over photon energy. The dip is the lowest clear local minimum from 390 to 750 nm, and its place is only rough.", "The lowest plasmon is taken as the first energy at which ε₁ rises through zero with an ε₂ under 2, or under 5 if that zero is sharp. The strongest peak of energy loss can lie far higher. Over 8 eV ε₁ often grazes zero, so the plasmon can be many eV wide, and another zero could have counted. Its energy hasn't been tested against measurement."], "structure": {"cell": {"a": 3.984, "c": 11.972}, "sites": [["Mg", "1a", 0, 0, 0], ["Pt", "1c", 0.5, 0.5, 0], ["Pt", "2e", 0, 0.5, 0.5], ["Pt", "2h", 0.5, 0.5, 0.3306], ["Pt", "4i", 0, 0.5, 0.161], ["In", "2g", 0, 0, 0.3308]], "relaxed_in": "r²SCAN", "starting_structure": "a calculated one from the Alexandria database"}, "values": {"unscreened_plasma_energy_of_free_electrons_eV": 4.75, "least_unscreened_plasma_energy_over_polarisations_eV": 4.03, "polarisation_of_plasmon_and_onset": "across c", "lowest_plasmon_eV": 22.88, "interband_onset_eV": null, "reflectance_percent": {"450 nm": 60, "550 nm": 69, "633 nm": 63, "650 nm": 61}, "permittivity_at_633_nm": {"ε1": 2.6, "ε2": 39}, "dip_in_reflectance": {"wavelength_nm": 740, "reflectance_percent": 56}, "interband_ε2": {"0.5 eV": 50, "0.75 eV": 35, "1 eV": 34, "1.25 eV": 27, "1.5 eV": 27, "2 eV": 39, "3 eV": 13, "5 eV": 6.4}, "colour_CIELAB": {"L*": 86, "a*": -5, "b*": 5, "C*": 8}, "sunlight_absorbed_by_an_opaque_piece_percent": 36, "daylight_through_a_10_nm_film_percent": 13, "width_of_hyperbolic_range_eV": 0.0, "absorption_of_a_small_sphere_in_water_um2_per_um3": {"400 to 700 nm": 12, "700 to 1350 nm": 4.6}, "mean_interband_ε2_from_800_to_2500_nm": 33}, "ground_state": {"method": "r²SCAN", "program": "dft", "energy_above_hull_meV_per_atom": 2, "magnetic_order": "none"}, "notes_on_the_results": {"notes": ["The free electrons' plasma energy is 4.75 eV (5.1 across c and 4.0 along c). The plasmon is given for light polarised across c, where the crystal conducts best. That polarisation's ε₁ first rises through zero at 1.35 eV, but with an ε₂ of 27 that is too damped to count as a plasmon. The lowest zero that is sharp, or has little loss, is the plasmon at 22.88 eV.", "Up to 8 eV, the mean ε₂ of the transitions between bands has a local peak of 39 at 2.0 eV. For light polarised across c, the ε₂ of the transitions between bands is already over 1 at 0.3 eV, the lowest energy that is looked at, so no onset is given. A clear window, in which it stays under 1 just above the plasmon, is looked for only where the plasmon lies under 5 eV.", "The absorption of a small sphere of it in water has no strong, clear peak between 0.5 and 5 eV, but rises to 71 μm² per μm³ by 5 eV. The sphere's plasmon needs ε₁ near −3.5 and a small ε₂.", "From 7.82 eV to 8 eV, the highest that is looked at, ε₁ is negative for one polarisation and positive for another, and that is the widest of several such stretches. But to count as hyperbolic it has to be larger in size than ε₂ in both, and no such range is 0.05 eV wide. Within that stretch it comes nearest at 7.93 eV, where ε is 0.16 + 5.3i across c and −0.17 + 5.3i along c."]}, "run_times": {"this_property": ["r²SCAN single point with independent-particle optics (12 atoms, 324 k-points, 162-point k-mesh for the optics, 204 bands, k·p interpolation between the k-points): 3.0 min on 4 vCPUs (AMD EPYC)."]}}